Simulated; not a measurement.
{"formula": "CaIn2SnO6", "space_group": "R3", "property": "elastic stiffness", "method": {"name": "r²SCAN, from the stresses under strains of about 1% with the atoms relaxed, at 0 K", "program": "dft", "known_error": "In our tests of r²SCAN on semiconductors and insulators without moments, the bulk modulus was typically 6% from the measured one (167 crystals), and the shear modulus 4%, mostly too high (57)."}, "notes": ["The constants are the independent ones, in Voigt's notation, with x along a and y in the plane of a and b.", "The first three moduli are a polycrystal's, as Hill's means of Reuss's and Voigt's bounds, and they give the sound speeds and the Debye temperature. The hydrostatic bulk modulus is a single crystal's, in the limit of zero pressure. The minimum conductivity is Cahill's estimate of what vibrations alone would carry in the same solid fully disordered, at high temperature, and isn't the crystal's.", "An elastically stable crystal can still have unstable vibrations.", "The values leave out spin–orbit coupling.", "The remaining notes are on the crystal's structure and ground state.", "The gap of an oxide of Zn, Cd, In or tetravalent Sn in r²SCAN is often half the real one."], "structure": {"cell": {"a": 5.53, "c": 14.744}, "sites": [["Ca", "3a", 0, 0, 0], ["In", "3a", 0, 0, 0.2156], ["In", "3a", 0, 0, 0.7206], ["Sn", "3a", 0, 0, 0.5128], ["O", "9b", 0.0118, 0.3579, 0.7827], ["O", "9b", 0.0635, 0.6897, 0.2755]], "relaxed_in": "r²SCAN", "starting_structure": "a calculated one from the Alexandria database"}, "values": {"bulk_modulus_GPa": 158, "shear_modulus_GPa": 65.2, "young_modulus_GPa": 172, "poisson_ratio": 0.32, "elastically_stable": true, "elastic_constants_GPa": {"C11": 269, "C12": 139, "C13": 102, "C33": 215, "C44": 64.8, "C14": 6.6, "C15": 8.9}, "density_g_per_cm3": 6.18, "hydrostatic_bulk_modulus_GPa": 156, "bulk_modulus_bounds_GPa": [156, 160], "shear_modulus_bounds_GPa": [64.2, 66.2], "universal_anisotropy_index": 0.18, "bulk_over_shear_modulus": 2.42, "young_moduli_along_x_y_z_GPa": [179, 179, 164], "linear_compressibilities_along_x_y_z_per_TPa": [1.69, 1.69, 3.05], "longitudinal_sound_speed_km_per_s": 6.29, "transverse_sound_speed_km_per_s": 3.25, "mean_sound_speed_km_per_s": 3.64, "debye_temperature_K": 460, "minimum_lattice_thermal_conductivity_W_per_m_K": 1.3}, "ground_state": {"method": "r²SCAN", "program": "dft", "energy_above_hull_meV_per_atom": 35, "magnetic_order": "none"}, "run_times": {"this_property": ["r²SCAN relaxation in a fixed cell for the elastic constants, 4 runs (10 atoms, 162 k-points, 4 steps): 15 to 19 s each on 16 vCPUs (AMD EPYC), summing to 70 s."]}}